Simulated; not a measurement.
{"fragment": "cyclo[CH(O)CHCHCHCH]", "formula": "C5H5O", "face": "Cu(111)", "about": "Part of a network of reactions for the thermal atomic layer deposition of Cu on itself. The slab was cut from the crystal at rev-vdW-DF2's lattice (a = 3.608 Å), and is 6.2 Å thick, with its lowest 50% of atoms held. In rev-vdW-DF2's tests of this slab with Cl, CO and an adatom, a finer k-mesh than the energies' moved an energy of adsorption by up to 0.02 eV (1.4%), a wider cell (where the site was the same) by 0.03 eV (2.2%), and more held layers by 0.04 eV (3.0%), where the percentages are of those energies' mean size.", "method": "Plane-wave PAW DFT. rev-vdW-DF2 made the structures and vibrations, from starts that learned potentials proposed, and r²SCAN+rVV10, optB88-vdW and RPBE are single points on those structures. optB88-vdW is close kin to rev-vdW-DF2, so their agreement shows little, and RPBE has no dispersion, so it binds large fragments too weakly. A star marks what is adsorbed. Each fragment is alone in its cell on a clean face, where a film that grows is crowded and rough. Energies are electronic, with no zero-point energy unless they say so. The slab is Cu64, with its lowest 32 atoms held, in a cell of 0.90 nm² by 22.5 Å, with a dipole correction. Its k-mesh is 2×2 shifted for structures and 4×4 shifted for energies, which are extrapolated from a Gaussian smearing of 0.2 eV. Each energy had a search for lower electronic states. rev-vdW-DF2's also tested for a magnet, and the other methods have spin only where it found one. Free molecules and solids were relaxed in rev-vdW-DF2 too, in cells and meshes of their own, and each method has one cutoff for them and the slab. Atoms count as bonded within 1.22 times the sum of their covalent radii plus 0.1 Å, and hollows of different stacking aren't told apart. Wavenumbers are with the slab held still, so by the reduced mass the stretch of a bond to one of its atoms is too low, by up to about half where that atom is much the lighter.", "search": "The learned potential PET-MAD relaxed 112 starts, which were made by docking it at random sites. It then tried 96 changes to the lowest. Another learned potential relaxed 144 more starts. DFT relaxed 5 of the proposed structures.", "known_errors": ["Against 9 binding energies of H, O and small molecules on Ru, Rh and Ir, derived from measurements, the mean absolute error was 0.33 eV (29% of the mean size) in rev-vdW-DF2, 0.49 (43%) in r²SCAN+rVV10, 0.33 (29%) in optB88-vdW and 0.29 (25%) in RPBE. In rev-vdW-DF2, all of them were too strong. RPBE's error is mostly that of NH₃ and two alkanes, which it binds too weakly or not at all. In rev-vdW-DF2, 7 differences between them of over 0.2 eV (0.61 on average) were 25% off, and 100% had the right sign. So rev-vdW-DF2 missed our pass mark (0.2 eV and 25%, with differences under 50% off and 85% right in sign). Trends between faces are barely tested. No measured case had a halogen, a precursor or a large ligand, or was on Mo or a compound.", "A random 75 early fragments were searched again, about three times as hard and from another seed. In rev-vdW-DF2 that found a state over 0.1 eV lower (3% of a mean formation energy) in 6 of them, by at most 0.8 eV. The larger ones among them had had about 50 to 65 starts on PET-MAD, where later ones have 112."], "first_starts_that_became_something_else_on_PET-MAD": {"cyclo[C(O)CHCHCHCH]* + H*": 26, "[CH]1[CH][CH]2[O][CH]2[CH]1*": 5, "cyclo[CCH2CH(O)CHCH]*": 1, "CHCHCHCHCHO*": 1, "others": 1}, "formation_energy_eV": {"reaction": "H2O(g) + 5 CH4(g) → cyclo[CH(O)CHCHCHCH]* + 8.5 H2(g)", "rev-vdW-DF2": 6.5, "r²SCAN+rVV10": 6.85, "optB88-vdW": 6.44, "RPBE": 8.66, "range": "2.22 eV, 31% of their mean size (0.41 eV without RPBE)", "signs": "agree"}, "in_rev-vdW-DF2": {"bonded": "O to 2 Cu; C to 1 Cu (×3)", "bonds_to_the_slab_Å": {"O1–Cu(s)": [1.99, 2.07], "C4–Cu(s)": [2.17], "C8–Cu(s)": [2.24], "C10–Cu(s)": [2.3]}, "own_bonds_Å": {"O1–C2": 1.41, "C2–C4": 1.52, "C4–C6": 1.4, "C6–C8": 1.46, "C2–C10": 1.53, "C8–C10": 1.4}, "bader_charge_e": -0.7, "bader_charges_e": {"O1": -1.06, "C2": 0.55, "C4": -0.13, "C6": -0.1, "C8": -0.1, "C10": -0.12}, "work_function_eV": {"clean": 5.02, "with_it": 4.18}, "d_band_centre_of_the_bonded_atoms_when_clean_eV": -2.44, "largest_move_of_a_slab_atom_Å": 0.17, "wavenumbers_cm-1": "62 78 133 157 190 263 322 415 537 570 694 716 751 760 793 856 872 978 985 1018 1039 1065 1171 1210 1238 1332 1342 1423 2782 3071 3089 3097 3112", "poses_and_their_eV_above_it_on_the_structures_mesh": [["O to 2 Cu; C to 1 Cu (×3)", 0.0], ["O to 2 Cu; C to 1 Cu (×3)", 0.02], ["O to 2 Cu; C to 1 Cu (×3)", 0.07]], "structure_Å": "O1 0.00 0.00 1.60; C2 -0.71 0.93 2.39; H3 -0.54 0.66 3.46; C4 -2.22 1.00 2.18; H5 -2.87 0.17 2.46; C6 -2.61 2.34 2.25; H7 -3.63 2.70 2.43; C8 -1.44 3.20 2.30; H9 -1.47 4.27 2.52; C10 -0.29 2.40 2.26; H11 0.71 2.74 2.52; Cu(s) -0.81 -1.20 0.12; Cu(s) 0.56 1.00 -0.03; Cu(s) -2.25 0.98 0.01; Cu(s) -0.76 3.21 0.16"}, "run_times": ["a search for a fragment's poses with the learned potential PET-MAD (75 atoms): 860 s on 16 vCPUs (Intel Xeon).", "relaxations with a learned potential, and not DFT (75 atoms): 30 s on one shared H100.", "rev-vdW-DF2 relaxation of a slab, 6 runs (64 to 75 atoms): 33 to 470 s each on 16 vCPUs (AMD EPYC, Intel Xeon).", "rev-vdW-DF2 single point on a slab, with a search for lower electronic states, 3 runs (64 to 75 atoms): 61 to 546 s each on 16 vCPUs (AMD EPYC, Intel Xeon).", "r²SCAN+rVV10 single point on a slab, with a search for lower electronic states, 2 runs (64 to 75 atoms): 156 to 286 s each on 16 vCPUs (AMD EPYC).", "optB88-vdW single point on a slab, with a search for lower electronic states, 2 runs (64 to 75 atoms): 51 to 72 s each on 16 vCPUs (AMD EPYC).", "RPBE single point on a slab, with a search for lower electronic states, 2 runs (64 to 75 atoms): 42 to 64 s each on 16 vCPUs (AMD EPYC).", "rev-vdW-DF2 force constants of an adsorbate by finite differences in the DFT code, 2 runs (75 atoms): 510 to 629 s each on 16 vCPUs (AMD EPYC, Intel Xeon)."]}